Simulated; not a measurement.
{"material": "amorphous SiO₂/largely crystalline HfO₂ with an oxide layer of 75% Sr and 25% Sc", "family": "dipole layers between amorphous silica and largely crystalline hafnia", "design": {"dopant": "Sc", "codopant": "Sr", "share": 75}, "added_cations_1e14_per_cm2": {"Sc": 1.81, "Sr": 5.44}, "method": "Learned potentials made this structure. NEP89 quenched the two films, and PET-MAD relaxed them, and then, with every mass set to 25 u, melted the middle of the stack at 5000 K, held it at 3200 K for 4.5 ps, cooled it to 1400 K in 9 ps and then to 100 K, and relaxed it. r²SCAN at 500 eV (PAW, Γ point, dipole correction) then relaxed it for up to 12 steps, towards 0.12 eV/Å. Atoms tagged 0 stayed where the potentials put them, and those tagged 2 moved as one body. The undoped stacks' and crystalline oxides' values were calculated beforehand in the DFT code, with the same PAW files. A threshold shift is the vacuum step of a blank, which is the same stack with a layer of HfO₂, less this stack's.", "check_against_measurements": "This method missed its check: for six elements, differences between mean shifts were 0.32 V off, where 0.25 was allowed and predicting no change gives 0.44. That supports a large change's direction, and not its size. The other quantities are unchecked. Measured with Sc alone, in other stacks: −0.05 V for a whole film of its oxide, with fixed charge taken out (Adachi et al., ECS Transactions 11(4), 157, 2007). Measured with Sr alone, in other stacks: the most negative of five caps of unknown dose (Kirsch et al., Applied Physics Letters, 2008), whose shifts were 0.25 to 0.6 V in size (Sivasubramani et al., VLSI Symposium 2007).", "limits": "There is no silicon channel, gate metal or fixed charge, and the layer was put at the interface by hand. The potentials have no explicit long-range electrostatics. PET-MAD's energies favour large dipoles more than r²SCAN's do, so it probably exaggerates differences between layers. The slab's free faces can set its gap. The melt's height is fixed by an assumed volume for each oxide, which the added thickness mostly repeats.", "note": "This is one small glass. Its step scatters from glass to glass by 0.6 to 1.2 V, depending on the layer, so only the mean of many is a prediction. A state's shares are as the DFT code divides it among the atoms, and another division would give other shares.", "zero_of_the_shifts": "The blank only adds HfO₂ to HfO₂, which should shift nothing, yet its vacuum step lies 0.26 ± 0.05 V from that of the stack with no layer, for an unknown cause. So the zero of these shifts is unsure by about that much, and those from the blank were mostly more negative than the measured ones.", "threshold_shift_of_all_cells_V": {"mean": -0.955, "standard_error": 0.077, "cells": 127, "mean_from_the_stack_with_no_layer": -0.691}, "r2SCAN": {"vacuum_step_hafnia_less_silica_eV": -1.041, "slab_gap_eV": 3.552, "highest_filled_state_shares": {"O": 0.95, "Si": 0.04, "Hf": 0.0, "Sr": 0.01, "Sc": 0.0}, "lowest_empty_state_shares": {"O": 0.47, "Si": 0.0, "Hf": 0.52, "Sr": 0.0, "Sc": 0.0}, "threshold_shift_V": -0.883, "largest_force_left_eV_per_angstrom": 0.105, "dopants": {"Sc": {"effective_coordination_number": 5.36, "oxygen_bond_angstrom": 2.081, "share_of_its_oxygens_on_Si": 0.27, "share_of_its_oxygens_on_Hf": 0.73}, "Sr": {"effective_coordination_number": 4.61, "oxygen_bond_angstrom": 2.553, "share_of_its_oxygens_on_Si": 0.44, "share_of_its_oxygens_on_Hf": 0.67}}, "Si_O_Si_bridges": 42, "oxygens_on_one_Si": 12, "O_O_bonds": 0}, "structure_from_the_learned_potentials": {"cell_angstrom": [10.5, 10.5, 29.0], "elements": "O O O O O Si O Si O O O O Si O Si O Si O Si O O O O Si O Si Si Si O Si O O O Si O Si Si O Si Si O O Si O O Si O Si O O O O O O O Si Si O O O O Si O O O O O O Si O O Si O O O O Hf O Hf Hf Hf Hf O O O O O O O Hf O O O O O O Hf O Hf Hf O O O O O O Hf O O O O Hf O Hf O O O Hf O Hf O O O O Hf O O O O O Hf Hf Hf O O Hf Hf O O Hf O Hf Hf Hf Sr Sr O Sc O Sr O Sc Sr Sr O Sr O O O O O", "tags": "11101000101010011001111111101001000111111101001000110011101000000100001011211122222121222121112122121111212211212121222222112212221211111211211211111111111111111", "positions_angstrom": [[4.891, 1.306, 10.612], [2.537, 7.464, 9.727], [5.104, 7.035, 10.046], [7.817, 4.798, 8.019], [0.076, 7.128, 11.61], [1.522, 1.25, 6.269], [5.402, 3.393, 7.762], [4.64, 0.647, 6.4], [7.865, 7.179, 13.978], [2.52, 8.545, 5.449], [3.768, 4.874, 9.705], [1.077, 5.396, 6.749], [4.818, 0.114, 9.485], [9.558, 6.74, 7.98], [8.636, 4.002, 6.863], [9.547, 0.93, 9.287], [3.649, 6.406, 10.277], [3.071, 0.876, 6.155], [10.462, 2.067, 8.622], [3.458, 6.129, 11.864], [10.249, 6.212, 14.715], [7.646, 7.112, 9.515], [5.394, 8.245, 14.036], [10.19, 5.599, 11.496], [0.381, 2.088, 12.568], [8.834, 5.881, 14.028], [6.436, 7.434, 13.197], [1.106, 8.886, 6.166], [5.943, 5.896, 12.785], [4.436, 5.568, 5.767], [0.708, 10.421, 5.706], [0.674, 2.864, 9.876], [4.964, 9.688, 5.766], [10.241, 6.297, 6.561], [1.336, 2.779, 5.663], [0.686, 10.38, 16.16], [4.498, 5.142, 12.695], [10.446, 9.946, 12.692], [4.236, 2.239, 11.826], [0.642, 0.674, 13.421], [3.801, 4.837, 14.074], [9.455, 5.133, 10.102], [2.011, 4.146, 6.295], [2.213, 0.288, 13.615], [1.316, 8.785, 7.793], [4.153, 4.334, 8.247], [2.696, 2.54, 11.497], [5.995, 3.208, 6.238], [0.04, 7.7, 5.783], [4.352, 5.691, 7.388], [8.994, 5.182, 12.557], [2.277, 0.093, 16.369], [7.597, 3.036, 6.132], [9.241, 5.176, 5.894], [3.267, 10.011, 9.561], [1.144, 2.976, 11.4], [6.404, 7.929, 10.221], [9.753, 3.099, 7.604], [6.887, 8.147, 11.754], [5.626, 4.54, 5.373], [3.855, 8.33, 7.687], [4.02, 8.399, 6.058], [4.667, 7.1, 5.322], [5.421, 1.825, 5.634], [1.115, 1.322, 7.814], [5.989, 9.453, 9.712], [2.792, 3.655, 7.649], [5.012, 0.698, 7.984], [2.661, 8.774, 8.71], [3.067, 4.83, 5.253], [4.587, 1.644, 13.27], [8.626, 5.834, 8.949], [0.847, 8.074, 18.344], [5.894, 3.23, 16.228], [2.127, 1.98, 23.745], [3.714, 8.168, 18.495], [4.759, 8.265, 20.066], [7.322, 1.584, 18.841], [7.377, 8.378, 23.318], [2.125, 5.792, 22.223], [0.377, 8.379, 23.321], [0.377, 3.128, 23.32], [7.377, 6.905, 21.93], [8.935, 8.492, 19.456], [0.376, 9.63, 21.736], [9.286, 3.146, 19.795], [0.377, 1.656, 21.931], [5.628, 7.233, 23.744], [0.377, 4.38, 21.738], [8.028, 6.734, 19.066], [9.125, 9.672, 23.692], [2.187, 5.84, 20.046], [5.222, 3.014, 19.689], [5.785, 5.864, 16.205], [9.126, 1.98, 23.744], [9.258, 0.412, 20.001], [3.877, 8.378, 23.322], [7.376, 1.655, 21.93], [6.86, 1.34, 16.307], [5.626, 5.792, 22.222], [7.201, 4.777, 18.659], [0.585, 5.455, 17.817], [5.306, 6.112, 20.183], [0.203, 8.952, 15.613], [2.126, 7.231, 23.747], [6.451, 8.108, 18.981], [5.626, 0.542, 22.22], [9.126, 7.231, 23.746], [5.54, 10.245, 20.058], [2.325, 3.286, 19.755], [3.874, 4.378, 21.739], [0.324, 9.547, 19.556], [7.376, 9.629, 21.735], [2.329, 6.712, 17.997], [3.875, 9.628, 21.737], [7.429, 1.269, 14.54], [2.124, 9.673, 23.695], [2.126, 0.543, 22.221], [0.377, 6.906, 21.931], [9.127, 0.543, 22.219], [5.626, 1.982, 23.745], [5.626, 4.424, 23.697], [1.986, 6.879, 16.091], [9.327, 5.743, 20.156], [7.376, 3.127, 23.321], [3.877, 1.656, 21.932], [8.199, 4.617, 14.817], [3.876, 6.904, 21.934], [7.374, 4.379, 21.737], [2.124, 4.422, 23.697], [7.186, 3.261, 19.901], [9.127, 5.792, 22.222], [7.433, 9.98, 19.279], [8.483, 2.762, 16.815], [3.579, 5.062, 17.765], [3.534, 1.1, 14.977], [3.904, 4.485, 19.665], [9.126, 4.421, 23.694], [1.932, 0.116, 20.059], [9.443, 1.81, 18.29], [5.627, 9.673, 23.694], [0.552, 4.284, 19.49], [7.286, 4.698, 16.62], [3.877, 3.127, 23.322], [7.244, 3.044, 13.16], [0.673, 3.811, 15.802], [4.994, 0.464, 16.169], [10.423, 7.198, 16.561], [0.593, 2.817, 17.973], [9.528, 9.438, 10.6], [7.466, 10.103, 17.284], [4.296, 4.47, 15.954], [1.396, 7.93, 13.615], [5.685, 8.394, 16.388], [0.905, 4.542, 11.799], [3.139, 1.354, 18.442], [8.479, 6.535, 17.148], [4.978, 3.739, 11.899], [2.993, 2.785, 15.804], [0.014, 0.123, 17.667], [0.191, 1.025, 15.022]]}, "structure_after_r2SCAN": {"cell_angstrom": [10.5, 10.5, 29.0], "elements": "O O O O O Si O Si O O O O Si O Si O Si O Si O O O O Si O Si Si Si O Si O O O Si O Si Si O Si Si O O Si O O Si O Si O O O O O O O Si Si O O O O Si O O O O O O Si O O Si O O O O Hf O Hf Hf Hf Hf O O O O O O O Hf O O O O O O Hf O Hf Hf O O O O O O Hf O O O O Hf O Hf O O O Hf O Hf O O O O Hf O O O O O Hf Hf Hf O O Hf Hf O O Hf O Hf Hf Hf Sr Sr O Sc O Sr O Sc Sr Sr O Sr O O O O O", "tags": "11101000101010011001111111101001000111111101001000110011101000000100001011211122222121222121112122121111212211212121222222112212221211111211211211111111111111111", "positions_angstrom": [[4.921, 1.289, 10.595], [2.535, 7.461, 9.716], [5.104, 7.034, 9.998], [7.817, 4.798, 8.019], [0.103, 7.14, 11.52], [1.522, 1.25, 6.269], [5.402, 3.393, 7.762], [4.64, 0.647, 6.4], [7.865, 7.128, 13.961], [2.52, 8.545, 5.449], [3.758, 4.879, 9.696], [1.077, 5.396, 6.749], [4.832, 0.1, 9.479], [9.558, 6.74, 7.98], [8.636, 4.002, 6.863], [9.529, 0.945, 9.281], [3.654, 6.411, 10.263], [3.071, 0.876, 6.155], [10.462, 2.067, 8.622], [3.496, 6.141, 11.847], [10.278, 6.172, 14.6], [7.645, 7.086, 9.514], [5.374, 8.191, 13.965], [10.227, 5.609, 11.429], [0.454, 2.123, 12.59], [8.85, 5.84, 13.946], [6.446, 7.384, 13.164], [1.106, 8.886, 6.166], [5.977, 5.847, 12.738], [4.436, 5.568, 5.767], [0.708, 10.421, 5.706], [0.675, 2.852, 9.873], [4.964, 9.688, 5.766], [10.241, 6.297, 6.561], [1.336, 2.779, 5.663], [0.71, 10.3, 16.08], [4.529, 5.112, 12.637], [10.424, 9.985, 12.589], [4.257, 2.229, 11.793], [0.667, 0.65, 13.362], [3.796, 4.754, 13.98], [9.519, 5.113, 10.035], [2.011, 4.146, 6.295], [2.222, 0.193, 13.536], [1.316, 8.785, 7.793], [4.153, 4.334, 8.247], [2.727, 2.539, 11.432], [5.995, 3.208, 6.238], [0.04, 7.7, 5.783], [4.352, 5.691, 7.388], [8.998, 5.211, 12.447], [2.298, -0.004, 16.306], [7.597, 3.036, 6.132], [9.241, 5.176, 5.894], [3.277, 10.004, 9.56], [1.18, 2.988, 11.382], [6.403, 7.918, 10.207], [9.753, 3.099, 7.604], [6.894, 8.111, 11.734], [5.626, 4.54, 5.373], [3.855, 8.33, 7.687], [4.02, 8.399, 6.058], [4.667, 7.1, 5.322], [5.421, 1.825, 5.634], [1.115, 1.322, 7.814], [6.002, 9.445, 9.698], [2.792, 3.655, 7.649], [5.012, 0.698, 7.984], [2.661, 8.774, 8.71], [3.067, 4.83, 5.253], [4.579, 1.633, 13.235], [8.626, 5.834, 8.949], [0.865, 7.99, 18.213], [5.911, 3.11, 16.091], [2.099, 1.834, 23.588], [3.714, 8.075, 18.382], [4.755, 8.124, 19.943], [7.302, 1.462, 18.672], [7.349, 8.232, 23.161], [2.097, 5.646, 22.066], [0.348, 8.233, 23.164], [0.349, 2.982, 23.164], [7.349, 6.759, 21.773], [8.919, 8.371, 19.277], [0.348, 9.484, 21.579], [9.257, 3.03, 19.672], [0.349, 1.51, 21.774], [5.6, 7.087, 23.588], [0.349, 4.234, 21.581], [7.999, 6.604, 18.933], [9.096, 9.526, 23.535], [2.16, 5.687, 19.902], [5.196, 2.866, 19.556], [5.822, 5.741, 16.043], [9.097, 1.834, 23.587], [9.225, 0.294, 19.862], [3.849, 8.232, 23.165], [7.347, 1.509, 21.773], [6.883, 1.217, 16.142], [5.598, 5.646, 22.066], [7.178, 4.642, 18.517], [0.609, 5.389, 17.649], [5.297, 5.981, 20.028], [0.206, 8.894, 15.5], [2.098, 7.085, 23.59], [6.433, 7.991, 18.842], [5.597, 0.396, 22.063], [9.098, 7.085, 23.589], [5.502, 10.142, 19.877], [2.321, 3.132, 19.526], [3.846, 4.232, 21.582], [0.304, 9.445, 19.412], [7.348, 9.483, 21.578], [2.334, 6.618, 17.836], [3.846, 9.482, 21.58], [7.43, 1.17, 14.367], [2.096, 9.527, 23.538], [2.098, 0.397, 22.064], [0.349, 6.76, 21.774], [9.098, 0.397, 22.062], [5.598, 1.836, 23.588], [5.598, 4.278, 23.54], [2.022, 6.87, 15.955], [9.316, 5.625, 19.996], [7.348, 2.981, 23.164], [3.848, 1.51, 21.775], [8.264, 4.524, 14.69], [3.848, 6.758, 21.777], [7.346, 4.233, 21.58], [2.095, 4.276, 23.541], [7.163, 3.128, 19.757], [9.098, 5.646, 22.065], [7.418, 9.862, 19.106], [8.474, 2.635, 16.662], [3.62, 5.008, 17.626], [3.529, 1.018, 14.923], [3.872, 4.339, 19.507], [9.098, 4.275, 23.537], [1.924, -0.01, 19.928], [9.432, 1.722, 18.162], [5.599, 9.527, 23.537], [0.538, 4.183, 19.324], [7.304, 4.574, 16.482], [3.848, 2.981, 23.165], [7.305, 2.962, 13.002], [0.637, 3.68, 15.627], [4.99, 0.388, 16.11], [10.416, 7.13, 16.456], [0.514, 2.783, 17.803], [9.494, 9.396, 10.558], [7.458, 9.962, 17.115], [4.314, 4.351, 15.838], [1.437, 7.913, 13.543], [5.637, 8.271, 16.308], [0.942, 4.558, 11.764], [3.449, 1.072, 18.472], [8.504, 6.394, 17.036], [5.012, 3.719, 11.824], [2.987, 2.709, 15.693], [-0.004, 0.033, 17.558], [0.227, 0.973, 14.964]]}, "run_times": ["melt and quench of 2 cells with the learned potential PET-MAD, 64 runs (161 atoms): 1,983 to 5,101 s each on 4 vCPUs (AMD EPYC, Intel Xeon).", "r²SCAN relaxation, 127 runs (161 atoms): 94 to 748 s each on 16 vCPUs (AMD EPYC, Intel Xeon).", "HSE06 single point, 4 runs (161 atoms): 388 to 964 s each on 16 vCPUs (AMD EPYC, Intel Xeon)."]}